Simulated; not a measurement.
{"title": "A matched pair for the selective deposition of HfO₂: HfCl₄, with AcOH as the inhibitor, on TaN(100) and on SiO₂", "precursor": "HfCl₄ [hafnium tetrachloride]", "inhibitor": "AcOH [acetic acid]", "co-reactant": "H₂O [water]", "series": ["Selective deposition: HfCl₄ [hafnium tetrachloride], after AcOH [acetic acid], on two surfaces. The first is each member in turn, and the second is amorphous SiO₂ with 4.1 OH per nm²", "Selective deposition: each precursor, after AcOH [acetic acid], on two surfaces. The first is bare cubic TaN(100), distorted, and the second is amorphous SiO₂ with 4.1 OH per nm²", "Selective deposition: HfCl₄ [hafnium tetrachloride], after each inhibitor, on two surfaces. The first is bare cubic TaN(100), distorted, and the second is amorphous SiO₂ with 4.1 OH per nm²"], "method": "Plane-wave PAW DFT, on periodic slabs. Learned potentials quenched any glass and proposed the poses and paths, and r²SCAN+rVV10 refined the lowest, so it gives the structures, bond lengths and charges. The other functionals' energies are single points on those structures, with hybrids only where the slab has a gap. A lower pose or path may exist, and only a few sorts of first reaction were searched. On a layer those were up to three sorts at what is left of the surface, and one attack on the inhibitor.", "known_errors": "Such calculations failed our test of whether they predict a measured selectivity. A kinetic rule, which we fixed beforehand, turned their energies into a call of growth on one surface, on the other, or with no selectivity. It was right for 22 of 50 published cases (44%), where always saying “no selectivity” is right for 25. Of the 25 selective cases it got 6 and had 3 backwards, and it called 9 of the other 25 selective. Where all the functionals agreed it was right for 19 of 38. On 24 further cases it got 11, as does that same guess. This tests the slabs, the energies and that rule together, and says nothing of any one energy's accuracy. The simpler comparisons of rates that are given here weren't tested themselves, and neither they nor the methods' agreement should be read as a forecast of whether or where a film grows. Each surface is one small, ideal patch, which is taken to stay as it is. A rate is that of the most reactive site that was found, however scarce, so a face with few such sites can seem as reactive as one with many. Steps, grain boundaries, dirt, later reactions, the precursor's decomposition in the gas and the growth of nuclei are left out, so a ratio of first steps' rates isn't a film's selectivity. This method's transition states missed our check against measurements: r²SCAN+rVV10 put 18 of 19, mostly of small molecules on silicon and metals, lower against the gas than experiments do, and was off by 0.38 eV on average (76% of their mean size, or 3.7 decades in a rate at 250 °C), and rev-vdW-DF2 by 0.30 eV (59%). A second check judged r²SCAN+rVV10's mean errors by pass marks that we fixed beforehand. Its measurements are mostly of small molecules, and its desorptions mostly of weakly bound ones, near 200 K. The 55 free-energy barriers to desorption from metals were 22% off, mostly too high, which passes, but is no better than guessing one value for all (rev-vdW-DF2 was 30% off, mostly too low, and misses). Without Au and Ag r²SCAN+rVV10's error is 32%, which would miss. The 31 on bare oxides and graphite were 18% off, which passes (rev-vdW-DF2 was 29% off, and misses). The 20 prefactors of desorption were 1.5 decades off, mostly too high, which only just passes, but is no better than guessing one value for all. The 16 free-energy barriers to a first reaction on metals were 26% off, mostly too low, which misses (rev-vdW-DF2 was 26% off, mostly too low, and misses). The 14 free-energy barriers to a layer's decomposition on metals were 51% off, mostly too high, which misses, and is no better than guessing one value for all (rev-vdW-DF2 was 50% off, and misses). The worst was four times too high, in a perfect layer that left its fragments no free site, and 3 more layers gave no value. The 10 chances that a precursor reacts at a collision were 4.2 decades off, too high in 8, which misses, and is no better than guessing one value for all (rev-vdW-DF2 was 4.0 decades off, too high in 8, and misses). About half of those references are our estimates from the dose that saturates a face, whereas the calculation is for its best site. The 12 chances that H₂ or CH₄ reacts at a collision with a metal were 1.6 decades off, too high in 12, which passes (rev-vdW-DF2 was 1.0 decades off, too high in 10, and passes). The 43 full layers' densities were 27% off, which misses. On metals the outcome was right for 42 of 43 molecules that react on heating, and 18 of 27 that leave whole, which misses. Another 5 of its slowest cases hadn't ended. No rate was checked for a precursor of Mo, Ru or Hf, on a native oxide, or for any precursor on a layer. The TaN(100) slab isn't in its lowest form. The values here count from the slab as it was prepared, unless they say otherwise. We didn't test whether a state has taken a lower form. Our TaN(100) has only three planes, which may be too few. The SiO₂ slab isn't in its lowest form. The values here count from the slab as it was prepared, unless they say otherwise.", "definitions": "Energies are electronic ones, in eV, with no zero-point term. A binding energy, a top and a reaction energy count from the surface and the molecule apart, and are negative where they lie lower. A reaction's top is its highest saddle, or what stands in for one, and its products may lie higher still. Its barrier is that top above the whole molecule's bound state, as it's given. No barrier was searched between that state and the gas or a path's start, so the desorption barrier is taken as the binding's size. A reaction's values are those of the site where its path was followed, and its product may lie lower at another. A table of the fastest reaction's rates takes each method's own fastest at each temperature. But on a layer each reaction's way in from the gas was followed too, and gives the top where it's the harder step. A layer's loss counts from the intact layer, with any co-reactant apart. It's that of one of the better-held molecules, so a weaker one may go sooner, and the last ones later. A method that has no value for it is given r²SCAN+rVV10's in the fates. Those and the uptakes are a freshly dosed layer's, before any co-reactant. A star marks what is bound to the surface, and ·H a molecule or ligand that has taken up a hydrogen.", "rates": {"about": "Rates are by transition-state theory, from each named method's energies on r²SCAN+rVV10's structures, with a value for each temperature. The spread is the range of the methods' logarithms. rev-vdW-DF2 and optB88-vdW are close kin, so their agreement shows little. Gases are ideal, with their translation, rigid rotation, symmetry number and spin. Calculated vibrations are r²SCAN+rVV10's harmonic ones, of the whole molecule and of the surface's light atoms that it engages. A small imaginary one counts as real, and any under 50 cm⁻¹ is raised to that. Vibrations from the clean face are r²SCAN+rVV10's harmonic ones for the same sort of state without the inhibitor, so they leave out any entropy that crowding takes. Estimated vibrations come from a rule of ours, which turns a gas's rigid motions into soft vibrations and is fitted to calculated ones, so their prefactors are only typical ones. On 919 calculated states, most of them outside that fit, it misses the free energy's thermal part by 12% on average (about 13-fold in a rate at 280 °C), and by far more with bulky ligands, so it's shifted to match a like calculated state where there is one. Every site is taken to cover 0.2 nm², to match the calculated one, to ignore its neighbours and to trap each molecule that strikes it while it's empty. Desorption follows from that by detailed balance. “At once” marks a constant over kT/h, about 10¹³ s⁻¹, where this theory fails and no spread is given. A reaction's rate is how fast an unreacted site is converted for good, if that were its only reaction. A product can fall back until its by-product leaves, or until a further step uses it up, which is assumed to take a second. Only the time that a site spends unreacted is counted, so a rate can exceed that step's. A layer's group that leaves as a molecule counts as lost only once it's in the gas. An H atom that splits off an arriving molecule on a metal is assumed not to return. The rate includes the wait for a molecule, so it can't exceed the collisions, and methods that all reach that limit may still differ on the barrier. Tunnelling, other conformers and a weakly bound molecule's free gliding are left out, so the spread isn't the whole error. These are single steps on an ideal face, and not rates of growth.", "celsius": [150, 250, 350], "pressures_Pa": {"precursor": 10, "inhibitor": 100, "co-reactant": 100}}, "surfaces": {"TaN(100)": {"is": "bare cubic TaN(100), distorted", "note": "Real cubic TaN has vacancies. This perfect, thin slab distorts, which lifts one top N in four and lowers the energy by about 0.17 eV for each top Ta. That pattern is this cell's, not a measured one, and an adsorbate can change it.", "work_function_eV": {"r²SCAN+rVV10": 3.34}}, "SiO₂": {"is": "amorphous SiO₂ with 4.1 OH per nm²", "note": "This is one patch of 1.5 nm² of one glass, whose sites differ from each other and from other patches'. It has strained small rings, and hollows about 5 Å deep.", "slab's_band_edges_from_the_vacuum_eV": {"r²SCAN+rVV10": {"highest_filled": -8.15, "lowest_empty": -1.93}, "HSE06-D3(BJ)": {"highest_filled": -9.09, "lowest_empty": -1.75}}}}, "precursor_on_the_clean_surfaces": {"TaN(100)": {"cell": "1.54 nm², 96 atoms before the gas, 3×3 k-points and 510 eV", "whole_molecule": {"held_by": "1 bond between its Hf and the face's N and 4 bonds between its Cl and the face's Ta", "shortest_distances_Å": {"its Hf to the face's N": 2.07, "its Cl to the face's Ta": 2.53}, "its_most_stretched_bond": "Hf–Cl, by 9%", "bader_charge_of_the_bound_molecule_e": -0.74, "binding_energy_eV": {"r²SCAN+rVV10": -4.22, "rev-vdW-DF2": -3.62, "optB88-vdW": -3.67, "spread": "0.60 eV (14%)"}, "vibrations": "calculated", "desorption": {"log10_prefactor_per_second_at_250_C": 18.7, "log10_rate_constant_per_second": {"r²SCAN+rVV10": [-30.2, -20.8, -14.5], "rev-vdW-DF2": [-23.0, -15.0, -9.6], "optB88-vdW": [-23.7, -15.5, -10.1], "spread": [7.2, 5.8, 4.9]}}}, "fastest_reaction_by_r²SCAN+rVV10_at_250_C": {"equation": "HfCl₄ → HfCl₃* + Cl*", "doubts": ["Some of these results are doubtful; see the notes after them."], "sort": "scission of its Hf–Cl bond", "lengths_at_its_top_Å": {"Hf–Cl, parting": 3.65}, "bader_charge_of_the_gas's_atoms_at_its_end_e": -0.91, "barrier_eV": {"r²SCAN+rVV10": 1.25, "rev-vdW-DF2": 1.21, "optB88-vdW": 1.17, "spread": "0.08 eV (6%)"}, "top_eV": {"r²SCAN+rVV10": -2.98, "rev-vdW-DF2": -2.41, "optB88-vdW": -2.5, "spread": "0.57 eV (19%)"}, "reaction_energy_eV": {"r²SCAN+rVV10": -3.59, "rev-vdW-DF2": -2.85, "optB88-vdW": -3.05, "spread": "0.74 eV (21%)"}, "vibrations": "calculated", "log10_prefactor_per_second_at_250_C": 13.0, "notes_on_the_results": {"doubts": ["An approximate top stands in for its transition state, so its rate is rough. By r²SCAN+rVV10 at 250 °C its product mostly falls back, so its rate rests on the assumed further step, and would be higher if that is quicker.", "Its saddle is DFT's version of a proposed path's top, and wasn't joined to the reactants and the product, so a higher one may lie on the way.", "Its reaction energy is that of a lower form of the product, to which no way was calculated."]}}, "log10_rate_of_the_fastest_reaction_per_site_per_second": {"r²SCAN+rVV10": [-6.9, -5.4, -4.4], "rev-vdW-DF2": [-8.5, -6.7, -5.5], "optB88-vdW": [-6.8, -5.3, -4.4], "spread": [1.7, 1.4, 1.1]}}, "SiO₂": {"cell": "1.45 nm², 101 atoms before the gas, 1×1 k-points and 540 eV", "whole_molecule": {"held_by": "2 bonds between its Hf and the face's O and 2 hydrogen bonds between its Cl and the face's H", "shortest_distances_Å": {"its Hf to the face's O": 2.32, "its Cl to the face's H": 2.36}, "its_most_stretched_bond": "Hf–Cl, by 6%", "bader_charge_of_the_bound_molecule_e": -0.04, "binding_energy_eV": {"r²SCAN+rVV10": -1.32, "rev-vdW-DF2": -1.03, "optB88-vdW": -1.28, "HSE06-D3(BJ)": -1.36, "ωB97M-V": -1.44, "spread": "0.41 eV (31%)"}, "vibrations": "calculated", "desorption": {"log10_prefactor_per_second_at_250_C": 17.4, "log10_rate_constant_per_second": {"r²SCAN+rVV10": [3.0, 5.7, 7.6], "rev-vdW-DF2": [6.4, 8.5, 9.9], "optB88-vdW": [3.5, 6.2, 8.0], "HSE06-D3(BJ)": [2.5, 5.4, 7.3], "ωB97M-V": [1.6, 4.6, 6.7], "spread": [4.8, 3.9, 3.2]}}}, "fastest_reaction_by_r²SCAN+rVV10_at_250_C": {"equation": "O–H* + HfCl₄ → O–HfCl₃* + HCl", "sort": "exchange of its Cl with the face's O–H", "lengths_at_its_top_Å": {"O–H, parting": 1.39, "H–Cl, forming": 1.43, "Hf–O, forming": 2.1}, "barrier_eV": {"r²SCAN+rVV10": 0.59, "rev-vdW-DF2": 0.57, "optB88-vdW": 0.59, "HSE06-D3(BJ)": 0.63, "ωB97M-V": 0.72, "spread": "0.15 eV (25%)"}, "top_eV": {"r²SCAN+rVV10": -0.73, "optB88-vdW": -0.69, "HSE06-D3(BJ)": -0.73, "ωB97M-V": -0.72}, "reaction_energy_with_the_by_product_in_the_gas_eV": {"r²SCAN+rVV10": -0.56, "rev-vdW-DF2": -0.43, "optB88-vdW": -0.59, "HSE06-D3(BJ)": -0.66, "ωB97M-V": -0.67, "spread": "0.24 eV (43%)"}, "desorption_barrier_of_the_by_product_eV": {"r²SCAN+rVV10": 0.5, "rev-vdW-DF2": 0.4, "optB88-vdW": 0.49, "HSE06-D3(BJ)": 0.43, "ωB97M-V": 0.49, "spread": "0.10 eV (20%)"}, "vibrations": "calculated", "log10_prefactor_per_second_at_250_C": 12.5}, "log10_rate_of_the_fastest_reaction_per_site_per_second": {"r²SCAN+rVV10": [4.2, 4.1, 4.0], "rev-vdW-DF2": [4.1, 3.7, 3.1], "optB88-vdW": [4.2, 4.1, 4.0], "HSE06-D3(BJ)": [4.2, 4.1, 4.0], "ωB97M-V": [4.1, 4.1, 4.0], "spread": [0.1, 0.4, 0.9]}}}, "inhibitor_on_the_clean_surfaces": {"SiO₂": {"cell": "1.45 nm², 101 atoms before the gas, 1×1 k-points and 540 eV", "whole_molecule": {"held_by": "2 hydrogen bonds between its O and the face's H and 1 hydrogen bond between its H and the face's O", "shortest_distances_Å": {"its O to the face's H": 1.74, "its H to the face's O": 1.82}, "bader_charge_of_the_bound_molecule_e": 0.03, "binding_energy_eV": {"r²SCAN+rVV10": -1.1, "rev-vdW-DF2": -1.05, "optB88-vdW": -1.18, "HSE06-D3(BJ)": -1.12, "ωB97M-V": -1.06, "spread": "0.13 eV (12%)"}, "vibrations": "calculated", "desorption": {"log10_prefactor_per_second_at_250_C": 17.8, "log10_rate_constant_per_second": {"r²SCAN+rVV10": [5.9, 8.2, 9.7], "rev-vdW-DF2": [6.5, 8.7, 10.1], "optB88-vdW": [4.9, 7.4, 9.0], "HSE06-D3(BJ)": [5.7, 8.0, 9.6], "ωB97M-V": [6.4, 8.6, 10.0], "spread": [1.6, 1.3, 1.1]}}}, "fastest_reaction_by_r²SCAN+rVV10_at_250_C": {"equation": "OH* + AcOH → OAc* + H₂O", "sort": "condensation of its O–H with the face's O–H group", "lengths_at_its_top_Å": {"O–H, parting": 1.17, "Si–O, parting": 1.78, "H–O, forming": 1.22, "Si–O, forming": 1.84}, "barrier_eV": {"r²SCAN+rVV10": 1.08, "rev-vdW-DF2": 1.09, "optB88-vdW": 1.15, "HSE06-D3(BJ)": 1.16, "ωB97M-V": 1.15, "spread": "0.08 eV (7%)"}, "reaction_energy_with_the_by_product_in_the_gas_eV": {"r²SCAN+rVV10": 0.02, "rev-vdW-DF2": 0.08, "optB88-vdW": -0.01, "HSE06-D3(BJ)": 0.03, "ωB97M-V": -0.02, "spread": "0.10 eV"}, "the_same_with_the_product_settled_to_a_lower_form_which_the_rates_do_not_use_eV": {"r²SCAN+rVV10": -0.14, "rev-vdW-DF2": -0.14, "optB88-vdW": -0.2, "HSE06-D3(BJ)": -0.17, "ωB97M-V": -0.16, "spread": "0.06 eV (43%)"}, "desorption_barrier_of_the_by_product_eV": {"r²SCAN+rVV10": 0.55, "rev-vdW-DF2": 0.53, "optB88-vdW": 0.59, "HSE06-D3(BJ)": 0.54, "ωB97M-V": 0.48, "spread": "0.11 eV (20%)"}, "vibrations": "calculated", "log10_prefactor_per_second_at_250_C": 12.2}, "log10_rate_of_the_fastest_reaction_per_site_per_second": {"r²SCAN+rVV10": [-0.1, 0.0, 0.0], "rev-vdW-DF2": [-0.7, -0.6, -0.6], "optB88-vdW": [-0.5, 0.1, 0.1], "HSE06-D3(BJ)": [-0.9, -0.6, -0.6], "ωB97M-V": [-1.3, -1.1, -0.9], "spread": [1.2, 1.2, 1.0]}, "other_reactions": [{"equation": "AcOH → OAc* + H*, by O–H scission, opening one of the face's Si–O bonds", "doubts": ["Its top is the highest structure on the lowest way through all that DFT's search calculated, and may be no true saddle.", "Some of these results are doubtful; see the notes after them."], "r²SCAN+rVV10": {"reaction_energy_eV": -0.92}, "notes_on_the_results": {"doubts": ["At 250 °C its product mostly falls back.", "Its top has no imaginary vibration among the atoms that were moved, so it's very flat, or needs more of the face to move."]}}]}}, "inhibitor_layers": {"TaN(100)": {"form": "a layer of C₂H₃O₂ from AcOH, held by O–Ta bonds (AcOH → C₂H₃O₂* + ½ H₂)", "doubts": ["Some of these results are doubtful; see the notes after them."], "molecules_in_the_cell": 8, "molecules_per_nm2": 5.2, "height_Å": 4.0, "bonds_to_the_face": {"O–Ta": {"for_each_molecule": 2.0, "mean_Å": 2.13}}, "share_of_the_face_hidden_from_above": 0.83, "widest_opening_from_above_Å": 1.3, "widest_opening_with_one_missing_Å": 4.2, "energy_of_adding_the_first_eV": {"r²SCAN+rVV10": -3.33, "rev-vdW-DF2": -3.0, "optB88-vdW": -3.13, "spread": "0.33 eV (10%)"}, "loss_by_heat": {"equation": "C₂H₃O₂* → C₂H₃O* + O*", "doubts": ["An acid's layer on a metal may also decompose by C–H scission, which wasn't searched, and so may go far sooner than this.", "Some of these results are doubtful; see the notes after them."], "top_eV": {"r²SCAN+rVV10": 2.24, "rev-vdW-DF2": 2.14, "optB88-vdW": 2.02, "spread": "0.22 eV (10%)"}, "reaction_energy_eV": {"r²SCAN+rVV10": 1.81, "rev-vdW-DF2": 1.76, "optB88-vdW": 1.58, "spread": "0.23 eV (13%)"}, "vibrations": "calculated and estimated", "log10_rate_of_crossing_its_top_per_molecule_per_second": {"r²SCAN+rVV10": [-12.4, -7.4, -4.1], "rev-vdW-DF2": [-11.3, -6.5, -3.3], "optB88-vdW": [-9.8, -5.3, -2.3], "spread": [2.6, 2.1, 1.8]}, "notes_on_the_results": {"doubts": ["By r²SCAN+rVV10 at 250 °C its product mostly falls back, so its rate of crossing is an upper limit on its decomposing by this path.", "In C₂H₃O₂* → C₂H₃O* + O* nothing was followed to the gas. Its products lie where the path ended, which may be far above their lowest places. So the molecule may decompose nearly as fast as it crosses that top."]}}, "notes_on_the_results": {"doubts": ["The program warned of the clean slab (uncompensated moments).", "The program warned of the cell with 2 molecules (changed order).", "The program warned of the cell with 8 molecules (density in vacuum).", "The program warned of the cell with 9 molecules (density in vacuum).", "The metal is weakly magnetic at some coverages and not at others, which may be the functional's or the k-mesh's doing."]}}, "SiO₂": {"form": "a layer of C₂H₃O₂ from AcOH, held by O–Si bonds, in place of some of the face's OH (AcOH + OH* → C₂H₃O₂* + H₂O)", "molecules_in_the_cell": 5, "molecules_per_nm2": 3.4, "height_Å": 2.2, "bonds_to_the_face": {"O–Si": {"for_each_molecule": 1.0, "mean_Å": 1.65}}, "hydrogen_bonds": {"the face's O–H to its O": {"for_each_molecule": 0.2, "mean_Å": 1.73}}, "share_of_the_face_hidden_from_above": 0.6, "widest_opening_from_above_Å": 4.5, "widest_opening_with_one_missing_Å": 7.0, "face's_protons_left_in_the_cell": {"O–H": 1}, "energy_of_adding_the_first_eV": {"r²SCAN+rVV10": -0.14, "rev-vdW-DF2": -0.14, "optB88-vdW": -0.2, "HSE06-D3(BJ)": -0.17, "ωB97M-V": -0.16, "spread": "0.06 eV (43%)"}, "loss_by_heat": {"equation": "C₂H₃O₂* + H* → AcOH", "doubts": ["Some of these results are doubtful; see the notes after them."], "top_eV": {"r²SCAN+rVV10": 1.04, "rev-vdW-DF2": 0.92, "optB88-vdW": 0.96, "HSE06-D3(BJ)": 1.13, "ωB97M-V": 1.04, "spread": "0.21 eV (20%)"}, "reaction_energy_with_the_by_product_in_the_gas_eV": {"r²SCAN+rVV10": 1.58, "rev-vdW-DF2": 1.35, "optB88-vdW": 1.54, "HSE06-D3(BJ)": 1.57, "ωB97M-V": 1.6, "spread": "0.25 eV (16%)"}, "vibrations": "calculated", "log10_rate_per_molecule_per_second": {"r²SCAN+rVV10": [0.2, 3.3, 5.2], "rev-vdW-DF2": [2.6, 4.8, 6.3], "optB88-vdW": [0.8, 3.9, 5.8], "HSE06-D3(BJ)": [0.0, 2.8, 4.6], "ωB97M-V": [0.0, 3.3, 5.2], "spread": [2.6, 2.0, 1.7]}, "notes_on_the_results": {"doubts": ["The step C₂H₃O₂* + H* → AcOH uses up a cell's 1 remaining acidic H, so by itself it can take at most 1 of its 5 molecules, and only thins the layer.", "The layer is crowded, in that its weakest molecule gains 0.3 eV less than a lone one in r²SCAN+rVV10. Any one molecule's loss can relieve that, so a fast loss may only thin the layer."]}}, "loss_by_H₂O": {"equation": "C₂H₃O₂* + H₂O → AcOH + OH*", "doubts": ["Some of these results are doubtful; see the notes after them."], "top_eV": {"r²SCAN+rVV10": -0.09, "rev-vdW-DF2": -0.03, "optB88-vdW": -0.02, "HSE06-D3(BJ)": 0.04, "ωB97M-V": 0.1, "spread": "0.19 eV"}, "reaction_energy_with_the_by_product_in_the_gas_eV": {"r²SCAN+rVV10": 0.1, "rev-vdW-DF2": 0.1, "optB88-vdW": 0.23, "HSE06-D3(BJ)": 0.15, "ωB97M-V": 0.18, "spread": "0.13 eV (130%)"}, "vibrations": "calculated", "log10_rate_per_molecule_per_second": {"r²SCAN+rVV10": [2.2, 2.0, 1.9], "rev-vdW-DF2": [1.5, 1.4, 1.3], "optB88-vdW": [1.3, 1.3, 1.2], "HSE06-D3(BJ)": [0.7, 0.7, 0.8], "ωB97M-V": [-0.1, 0.1, 0.3], "spread": [2.3, 1.9, 1.6]}, "notes_on_the_results": {"doubts": ["One of its bonds parts where no saddle was located, so its saddle is that of another stage.", "The layer is crowded, in that its weakest molecule gains 0.3 eV less than a lone one in r²SCAN+rVV10. Any one molecule's loss can relieve that, so a fast loss may only thin the layer."]}}}}, "precursor_on_a_full_layer": {"TaN(100)": {"cell": "1.54 nm², with 152 atoms in the slab and its layer, 3×3 k-points and a cutoff of 540 eV", "whole_molecule": {"held_by": "no bond or hydrogen bond, going by distances", "shortest_distances_Å": {"its Hf to an inhibitor's H": 3.22}, "height_of_its_Hf_above_the_undisturbed_layer's_highest_heavy_atom_Å": 3.5, "bader_charge_of_the_bound_molecule_e": -0.16, "binding_energy_eV": {"r²SCAN+rVV10": -0.36, "rev-vdW-DF2": -0.3, "optB88-vdW": -0.44, "spread": "0.14 eV (39%)"}, "vibrations": "estimated", "desorption": {"log10_rate_constant_per_second": {"r²SCAN+rVV10": ["at once", "at once", "at once"], "rev-vdW-DF2": ["at once", "at once", "at once"], "optB88-vdW": [12.5, "at once", "at once"]}}}, "fastest_reaction_by_r²SCAN+rVV10_at_250_C": {"equation": "[C₂H₃O₂]* + HfCl₄ → Cl* + [C₂H₃O₂]HfCl₃*, where the inhibitor's group is in square brackets", "sort": "an attack at the O that anchors the inhibitor, with a ligand going to the face's Ta", "lengths_at_its_top_Å": {"Hf–Cl, parting": 2.28, "Hf–O, forming": 2.95, "Cl–Ta, forming": 4.52}, "barrier_eV": {"r²SCAN+rVV10": 0.82, "rev-vdW-DF2": 0.98, "optB88-vdW": 0.86, "spread": "0.16 eV (20%)"}, "top_eV": {"r²SCAN+rVV10": 0.46, "rev-vdW-DF2": 0.68, "optB88-vdW": 0.42, "spread": "0.26 eV (57%)"}, "vibrations": "estimated", "log10_prefactor_per_second_at_250_C": 10.8}, "log10_rate_of_the_fastest_reaction_per_site_per_second": {"r²SCAN+rVV10": [-8.3, -7.1, -6.8], "rev-vdW-DF2": [-10.9, -9.3, -9.6], "optB88-vdW": [-7.9, -6.8, -7.4], "spread": [3.0, 2.5, 2.8]}, "other_reactions": [{"equation": "HfCl₄ → HfCl₃* + Cl*", "doubts": ["Some of these results are doubtful; see the notes after them."], "r²SCAN+rVV10": {"top_eV": 1.23}, "notes_on_the_results": {"doubts": ["At 250 °C its product mostly falls back.", "Other bonds changed too, or an inhibitor was pushed up, and the energies include that."]}}]}, "SiO₂": {"note": "These take the layer as given, though r²SCAN+rVV10 doesn't show it to stay at 150 or 250 or 350 °C.", "cell": "1.45 nm², with 126 atoms in the slab and its layer, 1×1 k-points and a cutoff of 540 eV", "whole_molecule": {"held_by": "bonding of its Hf to an inhibitor's O", "shortest_distances_Å": {"its Hf to an inhibitor's O": 2.26}, "height_of_its_Hf_above_the_undisturbed_layer's_highest_heavy_atom_Å": -0.5, "bader_charge_of_the_bound_molecule_e": -0.06, "binding_energy_eV": {"r²SCAN+rVV10": -1.36, "rev-vdW-DF2": -1.12, "optB88-vdW": -1.37, "HSE06-D3(BJ)": -1.37, "ωB97M-V": -1.45, "spread": "0.33 eV (24%)"}, "vibrations": "estimated", "desorption": {"log10_prefactor_per_second_at_250_C": 17.8, "log10_rate_constant_per_second": {"r²SCAN+rVV10": [1.6, 4.7, 6.8], "rev-vdW-DF2": [4.5, 7.1, 8.8], "optB88-vdW": [1.6, 4.7, 6.8], "HSE06-D3(BJ)": [1.5, 4.6, 6.7], "ωB97M-V": [0.6, 3.9, 6.1], "spread": [3.9, 3.2, 2.7]}}}, "fastest_reaction_by_r²SCAN+rVV10_at_250_C": {"equation": "O–H* + HfCl₄ → O–HfCl₃* + HCl", "sort": "exchange of its Cl with the face's O–H", "lengths_at_its_top_Å": {"O–H, parting": 1.53, "H–Cl, forming": 1.38, "Hf–O, forming": 2.15}, "barrier_eV": {"r²SCAN+rVV10": 1.18, "rev-vdW-DF2": 1.18, "optB88-vdW": 1.17, "HSE06-D3(BJ)": 1.29, "ωB97M-V": 1.21, "spread": "0.12 eV (10%)"}, "top_eV": {"r²SCAN+rVV10": -0.18, "rev-vdW-DF2": 0.06, "optB88-vdW": -0.19, "HSE06-D3(BJ)": -0.08, "ωB97M-V": -0.24, "spread": "0.30 eV (167%)"}, "reaction_energy_with_the_by_product_in_the_gas_eV": {"r²SCAN+rVV10": -0.24, "rev-vdW-DF2": -0.1, "optB88-vdW": -0.3, "HSE06-D3(BJ)": -0.29, "ωB97M-V": -0.39, "spread": "0.29 eV (121%)"}, "vibrations": "calculated and from the clean face and estimated", "log10_prefactor_per_second_at_250_C": 13.1, "notes_on_the_results": {"doubts": ["In DFT its products didn't keep the equation's bonds while they lay together on the surface, so only their energy apart is given."]}}, "log10_rate_of_the_fastest_reaction_per_site_per_second": {"r²SCAN+rVV10": [-0.9, 1.1, 0.9], "rev-vdW-DF2": [-1.4, -1.1, -1.1], "optB88-vdW": [-0.8, 1.2, 1.0], "HSE06-D3(BJ)": [-2.1, 0.1, 0.1], "ωB97M-V": [-1.1, 1.4, 1.4], "spread": [1.3, 2.5, 2.5]}, "other_reactions": [{"equation": "[C₂H₃O₂]* + HfCl₄ → Cl* + [C₂H₃O₂]HfCl₃, where the inhibitor's group is in square brackets", "doubts": ["Some of these results are doubtful; see the notes after them."], "r²SCAN+rVV10": {"top_eV": -0.16, "reaction_energy_with_the_by_product_in_the_gas_eV": 0.09}, "notes_on_the_results": {"doubts": ["Its saddle wasn't followed down to the reactants and the products.", "Its saddle is so flat that the precursor's and the reacting atoms' vibrations show no unstable mode, so it may be only a shoulder.", "In the learned potential its products didn't keep the equation's bonds while they lay together on the surface, so only their energy apart is given.", "Other bonds changed too, or an inhibitor was pushed up, and the energies include that."]}}]}}, "precursor_on_a_layer_with_one_molecule_missing": {"SiO₂": {"note": "These take the layer as given, though r²SCAN+rVV10 doesn't show it to stay at 150 or 250 or 350 °C.", "cell": "1.45 nm², with 121 atoms in the slab and its layer, 1×1 k-points and a cutoff of 540 eV", "whole_molecule": {"held_by": "bonding of its Hf to an inhibitor's O", "shortest_distances_Å": {"its Hf to an inhibitor's O": 2.29}, "height_of_its_Hf_above_the_undisturbed_layer's_highest_heavy_atom_Å": -0.5, "bader_charge_of_the_bound_molecule_e": -0.04, "binding_energy_eV": {"r²SCAN+rVV10": -1.27, "rev-vdW-DF2": -1.01, "optB88-vdW": -1.25, "HSE06-D3(BJ)": -1.24, "ωB97M-V": -1.35, "spread": "0.34 eV (27%)"}, "vibrations": "estimated", "desorption": {"log10_prefactor_per_second_at_250_C": 17.7, "log10_rate_constant_per_second": {"r²SCAN+rVV10": [2.7, 5.5, 7.5], "rev-vdW-DF2": [5.7, 8.0, 9.6], "optB88-vdW": [2.9, 5.7, 7.6], "HSE06-D3(BJ)": [3.0, 5.8, 7.7], "ωB97M-V": [1.7, 4.8, 6.8], "spread": [4.0, 3.2, 2.8]}}}, "fastest_reaction_by_r²SCAN+rVV10_at_250_C": {"equation": "O–H* + HfCl₄ → O–HfCl₃* + HCl", "sort": "exchange of its Cl with the face's O–H", "lengths_at_its_top_Å": {"O–H, parting": 1.53, "H–Cl, forming": 1.36, "Hf–O, forming": 2.08}, "barrier_eV": {"r²SCAN+rVV10": 0.77, "rev-vdW-DF2": 0.74, "optB88-vdW": 0.75, "HSE06-D3(BJ)": 0.79, "ωB97M-V": 0.83, "spread": "0.09 eV (12%)"}, "top_eV": {"r²SCAN+rVV10": -0.5, "rev-vdW-DF2": -0.27, "optB88-vdW": -0.5, "HSE06-D3(BJ)": -0.45, "ωB97M-V": -0.51, "spread": "0.24 eV (48%)"}, "reaction_energy_with_the_by_product_in_the_gas_eV": {"rev-vdW-DF2": -0.32, "optB88-vdW": -0.49, "HSE06-D3(BJ)": -0.51, "ωB97M-V": -0.57}, "desorption_barrier_of_the_by_product_eV": {"rev-vdW-DF2": 0.23, "optB88-vdW": 0.32}, "vibrations": "calculated and from the clean face and estimated", "log10_prefactor_per_second_at_250_C": 13.1}, "log10_rate_of_the_fastest_reaction_per_site_per_second": {"r²SCAN+rVV10": [3.8, 3.9, 3.4], "rev-vdW-DF2": [2.8, 2.1, 1.7], "optB88-vdW": [3.9, 3.9, 3.4], "HSE06-D3(BJ)": [3.7, 3.7, 3.1], "ωB97M-V": [3.2, 3.9, 3.5], "spread": [1.1, 1.8, 1.8]}, "other_reactions": [{"equation": "[C₂H₃O₂]* + HfCl₄ → Cl* + [C₂H₃O₂]HfCl₃, where the inhibitor's group is in square brackets", "r²SCAN+rVV10": {"top_eV": 0.18, "reaction_energy_with_the_by_product_in_the_gas_eV": 0.06}}]}}, "comparison": {"about": "These are calculated steps on ideal slabs, and no forecast of whether or where a film grows, even where the methods agree. A rule that we built on such steps called 22 of 50 published cases of selective deposition rightly (44%), where always saying “no selectivity” gets 25. What follows comes from the same states as the rates above. The precursor's uptake is how often an empty site gains it for at least a second. Where the bound molecule stays that long, every collision is assumed to count, less any that a calculated saddle before that state turns back. Otherwise it's the collisions times the chance of its likeliest reaction that leaves its central atom there. It has a range where a product can fall back or carry that atom off, or where the whole molecule, if it ignored its neighbours, would fill most sites but leaves within a second, as the further step that uses that state up takes a second or no time. Where r²SCAN+rVV10 has a by-product leave within that second, its calculated exit is the further step, and gives no range. By our own criterion the inhibitor stays where a lone molecule takes the layer's form within 100 s at 100 Pa, and then can't return to the gas within a second. A form that loses an H to a metal, or an acidic one to a bare metallic nitride's N or a metal's adsorbed O (whose hop to the metal is assumed), stays instead unless it's over 0.2 eV uphill in free energy, with that H adsorbed or gone as H₂ at 0.1 Pa, and always where we lack the H's energy. The layer is then taken to be complete, unless heat removes one of its molecules, or takes one over the top of a scission on a metal (other than a β hydrogen's), within a second, which may only thin it, and the precursor then has no rate. Nor has it where a form that wouldn't last crosses such a top, or loses one of two fragments other than H, sooner than it returns to the gas. Otherwise, where no form stays the surface is taken to be clean, though a few molecules may still break there, and where only another form does, whose layer wasn't calculated, the precursor has no rate. A layer is full by our own cut-off on what a further molecule gains, and a missing molecule's site is as it was before the inhibitor came. Further bonds, cross-links and reactions of a molecule's leftover ligands are left out, and only a few sorts of loss were searched. A form that has given off a by-product is assumed not to return, though on a hydroxylated oxide it might, by taking a neighbouring OH's proton.", "the_inhibitor's_fate": {"TaN(100)": {"note": "These leave out a possible way of decomposing, which wasn't searched.", "r²SCAN+rVV10": ["stays", "stays", "stays"], "rev-vdW-DF2": ["stays", "stays", "stays"], "optB88-vdW": ["stays", "stays", "stays"]}, "SiO₂": {"r²SCAN+rVV10": ["is thinned by heat", "is thinned by heat", "is thinned by heat"], "rev-vdW-DF2": ["is thinned by heat", "is thinned by heat", "is thinned by heat"], "optB88-vdW": ["is thinned by heat", "is thinned by heat", "is thinned by heat"], "HSE06-D3(BJ)": ["stays", "is thinned by heat", "is thinned by heat"], "ωB97M-V": ["is thinned by heat", "is thinned by heat", "is thinned by heat"]}}, "log10_of_the_precursor's_uptake_on_TaN(100)_over_that_on_SiO₂": {"without the inhibitor": {"r²SCAN+rVV10": [0.0, 0.0, 0.0], "rev-vdW-DF2": [0.1, 0.4, 1.0], "optB88-vdW": [0.0, 0.0, 0.1], "spread": [0.1, 0.4, 1.0]}}, "at_250_C": {"the inhibitor": "By r²SCAN+rVV10, on TaN(100) the inhibitor stays, and on SiO₂ it is thinned by heat. On TaN(100) the layer may decompose far sooner than calculated, by a scission that wasn't searched. On TaN(100) no rate is given for the layer's loss by H₂O. On SiO₂ heat removes a better-held molecule of the layer in about 10^-3 s (C₂H₃O₂* + H* → AcOH, +1.6 eV), but that uses up the acidic H, and so only thins it. What that leaves can differ from the calculated gap. On SiO₂ H₂O removes a better-held molecule of the layer in very roughly 10^-2 s (C₂H₃O₂* + H₂O → AcOH + OH*, +0.1 eV). What that leaves can differ from the calculated gap.", "without the inhibitor": "By r²SCAN+rVV10, on TaN(100) the precursor binds by 4.2 eV and stays, and is assumed to be taken up at every collision, which is an upper limit, as any barrier on its way in is left out. On SiO₂ the precursor is taken up by reacting (O–H* + HfCl₄ → O–HfCl₃* + HCl), at about 10^4 s⁻¹. Its calculated uptake is within tenfold on the two by all 3 methods. It's over 1 s⁻¹ on both by all 3 methods."}}}